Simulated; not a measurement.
{"material": "amorphous Sn₅₅In₂₆Al₁₉ oxide", "family": "amorphous oxide semiconductors", "design": {"base": "Sn", "second": "Al", "second_percent": 19, "third": "In", "third_percent": 26, "fourth": null, "fourth_percent": 0}, "nominal_atomic_percent": {"Al": 6.85, "In": 9.37, "O": 63.96, "Sn": 19.82}, "method": "One cell of this glass, which learned potentials quenched from the melt and DFT then relaxed. One cell's values scatter about the glass's. Springs kept the hot anions from pairing. So fast a quench leaves more disorder than a real glass has, and the composition may really crystallise or unmix. VASP then calculated the cells in r²SCAN+rVV10 at one k-point, without spin. A cell counts as relaxed if no force is over 0.15 eV/Å. A learned potential proposes how the ions follow a strain or a field, and directions in which it slides are pinned. That can leave one cell's modulus a fifth too high. The moduli are Voigt's averages, an upper bound. Neighbours are counted within 1.32 times the cation's usual distance to its three nearest anions, and their means are over the cations. The mean bond length averages each kind of bond's median. The formation energy is from the elements' crystals and molecules, whose runs had their own cutoff and k-meshes, with no correction. The electrons' responses are plain r²SCAN's. ε∞ is from our DFT code, by perturbation theory on a 3×3×3 mesh, with the cells as VASP had relaxed them. The ions' part of κ is VASP's, with Born charges from a finite field at one k-point. The spectrum is VASP's, of independent electrons on a 3×3×3 mesh, with the empty bands raised by HSE06's shift. Tauc's line is fitted where α is 30,000 to 200,000 per cm, and no gap is given where it ends well below the cells' lowest transitions. The index is at 633 nm, from our DFT code's ε∞, with that spectrum's dispersion.", "check_against_measurements": {"summary": "Against measurements on dense films and bulk glasses of oxides and oxynitrides, this method's mean error, and its root-mean-square error in a change, were: density 1% low and 5% (45 cases); Young's modulus 18% low and 21% (29 cases); index 1% high and 3% (34 cases); dielectric constant κ 3% low and 37% (76 cases); Tauc gap 13% low and 23% (31 cases, and 1 with no value). Over amorphous materials of all sorts, they were 1% high and 2% for 50 bond lengths, and 1% high and 13% for 53 coordination numbers. No formation energy or thermal conductivity was compared. Those cases had ε∞ from VASP's finite field at one k-point, so the index and κ with our DFT code's ε∞ haven't been compared with measurements.", "properties": {"density": {"bar": "met", "least_change_taken_as_resolved": "12%"}, "Young's modulus": {"bar": "missed, with an error in a change of 21% (23% among films), against a bar of 11% and 64% for predicting no change", "least_change_taken_as_resolved": "26%"}, "refractive index": {"bar": "missed, with an error in a change of 4.1% among films, against a bar of 3.5% and 19% for predicting no change", "least_change_taken_as_resolved": "7%"}, "dielectric constant κ": {"bar": "missed, with an error in a change of 37% (45% among films), against a bar of 15% and 90% for predicting no change", "least_change_taken_as_resolved": "57%"}, "mean bond length": {"bar": "missed, with an error in a change of 2.7% among films, against a bar of 2% and 22% for predicting no change", "least_change_taken_as_resolved": "4%"}, "mean coordination number": {"bar": "missed, with an error in a change of 13% (15% among films), against a bar of 10% and 69% for predicting no change", "least_change_taken_as_resolved": "17%"}}}, "atoms_in_the_cell": {"Al": 7, "In": 9, "O": 62, "Sn": 19}, "density_g_per_cm3": 6.152, "youngs_modulus_gpa": 137.705, "mean_coordination": 5.629, "mean_bond_length_angstrom": 2.056, "formation_energy_ev_per_atom": -2.033, "static_dielectric_constant": 13.088, "refractive_index": 2.052, "tauc_gap_ev": 2.705, "bulk_modulus_gpa": 124.52, "shear_modulus_gpa": 52.332, "electronic_dielectric_constant": 4.033, "hse06_gap_between_levels_at_gamma_ev": 2.4, "failures": [], "structure_from_the_learned_potential": {"cubic_cell_side_angstrom": 10.672, "positions_angstrom": {"Al": [[6.793, 2.045, 3.193], [10.263, 4.284, 4.074], [0.373, 9.634, 4.097], [9.715, 7.524, 8.853], [4.39, 9.602, 7.245], [8.72, 0.037, 2.359], [7.712, 1.629, 7.604]], "In": [[9.833, 4.855, 0.797], [4.759, 4.947, 6.684], [7.511, 4.764, 8.923], [7.813, 2.303, 0.219], [3.245, 4.253, 3.039], [5.583, 9.496, 1.238], [9.873, 1.275, 5.537], [7.742, 9.851, 9.428], [8.065, 7.498, 0.69]], "O": [[1.922, 0.528, 0.93], [7.282, 7.074, 2.61], [3.523, 4.132, 5.12], [2.05, 5.986, 2.918], [4.751, 10.502, 5.575], [1.367, 1.847, 6.179], [2.621, 8.949, 6.748], [6.294, 5.859, 10.644], [1.79, 8.293, 10.061], [3.909, 3.334, 7.662], [7.679, 9.77, 1.151], [7.971, 0.51, 6.234], [2.524, 2.397, 2.56], [3.509, 0.389, 7.908], [8.36, 5.565, 7.037], [5.034, 0.5, 10.616], [6.399, 8.412, 10.196], [7.19, 0.348, 3.647], [9.674, 8.813, 10.121], [9.464, 2.274, 7.37], [0.942, 4.734, 5.142], [8.344, 8.333, 8.045], [9.133, 3.602, 9.789], [0.362, 7.764, 4.501], [3.326, 2.429, 10.135], [1.135, 8.769, 1.902], [0.729, 2.902, 0.112], [0.388, 7.184, 7.857], [4.115, 7.649, 0.981], [7.897, 8.138, 5.158], [9.73, 6.735, 1.796], [5.925, 8.75, 6.734], [0.703, 0.375, 8.861], [4.112, 8.35, 8.582], [1.242, 3.743, 8.367], [9.3, 3.101, 4.879], [5.897, 6.112, 8.083], [2.018, 10.203, 4.319], [10.017, 0.474, 0.985], [2.742, 6.063, 6.675], [9.424, 9.308, 3.277], [5.403, 2.478, 2.048], [6.096, 3.179, 9.927], [8.993, 5.489, 4.307], [8.448, 1.097, 9.3], [3.686, 7.523, 4.4], [6.223, 0.664, 8.123], [3.266, 5.905, 9.265], [4.26, 10.551, 2.417], [0.046, 10.105, 5.925], [10.462, 0.794, 3.509], [6.191, 5.93, 5.433], [5.674, 8.854, 3.605], [8.172, 1.751, 2.099], [7.744, 4.178, 1.325], [1.142, 5.625, 0.257], [3.696, 4.554, 0.925], [8.896, 6.251, 9.82], [6.983, 3.299, 7.281], [10.638, 3.709, 2.477], [6.575, 3.207, 4.438], [5.142, 5.176, 2.896]], "Sn": [[5.625, 6.869, 3.703], [7.785, 4.225, 5.578], [4.738, 1.758, 8.878], [1.901, 6.582, 4.874], [2.116, 3.645, 6.522], [6.769, 9.934, 5.238], [3.788, 9.585, 4.087], [3.736, 1.405, 1.224], [9.102, 7.363, 3.632], [2.275, 7.448, 8.216], [7.217, 7.221, 6.845], [2.069, 7.182, 1.196], [4.928, 7.025, 9.809], [10.524, 2.266, 9.026], [2.343, 4.21, 10.094], [0.66, 9.818, 0.151], [5.749, 4.33, 1.131], [0.63, 1.821, 1.942], [1.647, 0.031, 7.02]]}}, "structure_relaxed_by_dft": {"cubic_cell_side_angstrom": 10.646, "positions_angstrom": {"Al": [[6.837, 2.084, 3.266], [10.341, 4.272, 3.951], [0.453, 9.462, 3.493], [9.626, 7.508, 8.818], [4.362, 9.546, 7.253], [8.661, 0.057, 2.348], [7.692, 1.573, 7.577]], "In": [[9.771, 4.912, 0.754], [5.312, 3.955, 5.999], [7.389, 4.809, 9.05], [7.842, 2.256, 0.225], [3.079, 4.328, 2.999], [5.507, 9.484, 1.255], [9.982, 1.115, 5.449], [7.677, 9.834, 9.352], [8.016, 7.551, 0.773]], "O": [[1.903, 0.534, 0.905], [7.21, 7.008, 2.67], [3.542, 3.868, 4.98], [1.996, 6.111, 2.881], [4.721, 10.544, 5.595], [1.406, 1.935, 6.268], [2.634, 8.933, 6.72], [6.226, 5.886, 0.135], [1.746, 8.35, 10.012], [4.048, 3.235, 7.531], [7.596, 9.844, 1.119], [7.979, 0.507, 6.194], [2.453, 2.425, 2.526], [3.528, 0.356, 7.971], [8.389, 5.522, 7.16], [5.02, 0.552, 10.64], [6.348, 8.412, 10.207], [7.165, 0.37, 3.663], [9.606, 8.841, 10.058], [9.354, 2.489, 7.197], [1.054, 4.703, 4.979], [8.236, 8.265, 8.015], [9.074, 3.627, 9.729], [0.292, 7.802, 4.422], [3.305, 2.459, 10.11], [1.044, 8.843, 1.858], [0.71, 2.944, 0.042], [0.358, 7.153, 7.872], [4.05, 7.681, 0.983], [7.835, 8.07, 5.197], [9.668, 6.717, 1.865], [5.874, 8.732, 6.717], [0.732, 0.535, 8.904], [4.077, 8.312, 8.577], [1.267, 3.824, 8.321], [9.499, 2.937, 4.672], [5.938, 6.101, 8.205], [1.895, 10.083, 4.306], [9.919, 0.548, 0.889], [2.581, 5.99, 6.623], [9.301, 9.223, 3.16], [5.411, 2.489, 2.185], [6.094, 3.15, 9.967], [9.075, 5.407, 4.431], [8.507, 1.119, 9.182], [3.628, 7.548, 4.402], [6.233, 0.624, 8.158], [3.209, 5.919, 9.29], [4.173, 10.541, 2.439], [0.002, 10.101, 6.351], [10.452, 0.662, 3.36], [6.079, 5.91, 5.491], [5.633, 8.855, 3.633], [8.191, 1.799, 2.148], [7.738, 4.166, 1.325], [1.108, 5.663, 0.266], [3.68, 4.536, 0.95], [8.835, 6.285, 9.876], [6.935, 3.231, 7.284], [0.008, 3.749, 2.349], [6.798, 3.21, 4.643], [5.063, 5.146, 2.99]], "Sn": [[5.556, 6.853, 3.796], [8.315, 4.001, 5.871], [4.734, 1.763, 8.893], [1.833, 6.666, 4.875], [2.236, 3.778, 6.522], [6.746, 9.883, 5.237], [3.733, 9.61, 4.138], [3.704, 1.442, 1.254], [9.003, 7.294, 3.704], [2.261, 7.401, 8.161], [7.075, 7.108, 6.863], [2.033, 7.247, 1.144], [4.916, 6.988, 9.783], [10.482, 2.385, 8.894], [2.316, 4.238, 10.095], [0.607, 9.911, 0.001], [5.735, 4.322, 1.239], [0.59, 1.847, 1.843], [1.691, 0.091, 7.086]]}}, "run_times": ["r²SCAN response to a field in our DFT code, 4 runs (97 to 100 atoms): 26 to 28 s each on one H100."]}